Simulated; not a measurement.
{"property": "hyperfine couplings of a paramagnetic defect, as ESR and ENDOR would see them", "host": "4H-SiC", "formula": "SiC", "defect": "Mg on a site of Si", "symbol": "Mg_Si", "charge": 0, "spin_S": "1", "lies_on": "the quasi-cubic site of Si", "method": "Every coupling is calculated by DFT, and not measured, in the plane-wave PAW program VASP 6.6.1 (a patched build), with the tensors as in Szász, Hornos, Marsman and Gali (Phys. Rev. B 88, 075202). Each is under its method's name: the screened hybrid HSE06; DD-PBE0, an unscreened hybrid with a share of 1/ε∞ = 0.151 of exact exchange (with ε∞ from r²SCAN in our DFT code); the meta-GGA r²SCAN; or the GGA PBEsol. With less exact exchange a trapped carrier tends to spread further. The cell has 160 sites, on r²SCAN's lattice from our DFT code, with the Γ point alone, a cutoff of 405 eV and the PAW files C, Mg_pv and Si_GW. The starting structure and the spin came from an earlier search over sites, shapes and spins, in r²SCAN and HSE06 in our DFT code. HSE06 relaxed it at that spin, aiming at forces under 0.05 eV/Å. Each method was then made self-consistent at that one structure and spin, from HSE06's orbitals. To show the one k-point's error, which is probably smaller in the hybrids, PBEsol was also run on a 2×2×2 Monkhorst–Pack mesh. The contact term includes VASP's perturbative term for the core's polarisation at C, which VASP finds with a GGA's potential in every method. It leaves out the frozen core's polarisation at Mg and Si. The calculation is scalar-relativistic, with no spin–orbit coupling, and so has no g shift and no orbital term. It has no vibrations either. Nuclear spins, moments and abundances are from EasySpin's table, after Stone (IAEA INDC(NDS)-0658 and 0650).", "lab_check": "For nuclei other than transition-metal guests' own, the method passed its check against 73 measured couplings of 45 centres: HSE06's median error in a coupling's size was 7%, with 65 within 30%. DD-PBE0's was 7%, r²SCAN's 10% and PBEsol's 19%. HSE06's median error in 16 measured quadrupole couplings' sizes was 8%, and 58 of 71 centres had the point group of their source's model. Signs weren't checked, and many of the measured values were read from abstracts or from others' tables. Another 8 measured centres have no finished calculation.", "known_error": "In tests in HSE06 on a few centres, the largest coupling of the atom with the most spin changed by up to 7% in a cell twice as large (5 centres, in SiC, AlN, Si₃N₄ and HfO₂), by up to 3% with a higher cutoff and finer grids (9 centres), and by under 1% when relaxed further (10). In the first two of those tests, weaker couplings changed by up to 11% and 6%. All of those were at the Γ point. For five more centres in smaller cells of InGaZnO₄, In₂O₃ and ZnO, three of them at a mean-value point, the higher cutoff and finer grids changed none by over 4%. In narrower gaps the spin reaches further, and the errors are larger: for Se⁺ in Si, in PBEsol, 512 sites on a mesh changed the nearest Si's coupling by about 20%, and a weaker one by over a factor of two. Each PAW file was tested on a few small radicals or free ions, against all-electron X2C in PySCF in the same functional, with the coupling's operator by our own code. Each isotope below has VASP's error in a for the worst test with s-like spin, and for the worst with pure p or d spin, whose a comes from polarisation alone, where there was such a test. Those errors are percentages of the all-electron HSE06 value, and a positive one lies on the side away from zero. With p or d spin, much of r²SCAN's and PBEsol's difference from HSE06 in a is this error in the core's treatment, so b and the atoms' spins compare the functionals more fairly. The field gradients weren't tested in that way. Quadrupole couplings of B, Zn, Ga, Ge and In may be somewhat off. Searching 61 defects again, with three times the random moves, found a lower state at 7 of their 183 stable charges (4%).", "definitions": "Couplings are for H = S·A·I, with the state's whole spin S, and include the sign of the isotope's magnetic moment. The isotropic part a is the contact term. The axial part b is half of the dipolar principal value of largest size, so an axial tensor has a + 2b along its axis and a − b across it. At g = 2, 28.0 MHz splits a line by 1 mT. Vzz is the electric field gradient's principal value of largest size, and η is |Vxx − Vyy|/|Vzz|. In the methods other than HSE06, b and Vzz are from the principal values whose axes lie nearest to HSE06's. An atom's spin is the net spin, in electrons, of all the space that is nearer to it than to any other atom, so a vacancy's is shared among its neighbours. The parts by angular momentum are those within its PAW sphere, which misses much of a diffuse orbital and can take in some of a neighbour's. Places are in Å from the defect's middle. They and the axes are in the Cartesian frame of the primitive cell below. A small v is a vacancy.", "structure_in_HSE06": {"in_words": "One Mg lies on a 4-fold site of Si, with 4 C at 2.06 to 2.15 Å.", "atoms_as_element_x_y_z_spin": ["Mg 0.00 0.00 0.00 0.10", "C 0.01 0.01 2.06 0.02", "C 0.00 -1.98 -0.72 0.38", "C -1.73 1.01 -0.72 0.38", "C 1.75 1.02 -0.72 0.50"]}, "spin_on_all_atoms_by_element": {"HSE06": {"C": 1.85, "Mg": 0.1, "Si": 0.05}, "DD-PBE0": {"C": 1.83, "Mg": 0.1, "Si": 0.07}, "r²SCAN": {"C": 1.86, "Mg": 0.09, "Si": 0.04}, "PBEsol": {"C": 1.78, "Mg": 0.08, "Si": 0.14}, "PBEsol on the mesh": {"C": 1.77, "Mg": 0.09, "Si": 0.14}}, "isotopes": {"²⁵Mg": {"I": "5/2", "γ/2π_MHz/T": -2.608, "Q_barn": 0.199, "natural_abundance_percent": 10.0, "tests_on_radicals": {"with s-like spin": {"all_electron_a_in_HSE06_MHz": -177, "VASP's_error_percent": {"HSE06": 0, "r²SCAN": -6, "PBEsol": 0}}, "VASP's_error_in_b_in_HSE06_percent": 1}}, "¹³C": {"I": "1/2", "γ/2π_MHz/T": 10.708, "natural_abundance_percent": 1.07, "tests_on_radicals": {"with s-like spin": {"all_electron_a_in_HSE06_MHz": 288, "VASP's_error_percent": {"HSE06": 1, "r²SCAN": 9, "PBEsol": 5}}, "with pure p spin": {"all_electron_a_in_HSE06_MHz": 83.2, "VASP's_error_percent": {"HSE06": 5, "r²SCAN": 40, "PBEsol": 19}}, "VASP's_error_in_b_in_HSE06_percent": 3}}, "²⁹Si": {"I": "1/2", "γ/2π_MHz/T": -8.465, "natural_abundance_percent": 4.6832, "tests_on_radicals": {"with s-like spin": {"all_electron_a_in_HSE06_MHz": -416, "VASP's_error_percent": {"HSE06": 1, "r²SCAN": -5, "PBEsol": 2}}, "with pure p spin": {"all_electron_a_in_HSE06_MHz": -145, "VASP's_error_percent": {"HSE06": 3, "r²SCAN": -15, "PBEsol": 8}}, "VASP's_error_in_b_in_HSE06_percent": -1}}}, "about_the_shells": "No symmetry was imposed on the runs. The approximate point group has those of the crystal's operations that keep the nearby atoms within 0.07 Å (0.2 Å in a flexible network, if its bonds match), and the main spins and their couplings within 15%, in HSE06 or on a mesh if one was run. Spins and tensors are averaged over it, since the supercell and its k-point often have less symmetry than the defect. Where they split like nuclei by more than that, the group found is too low. A shell is the nuclei of one element that lie about as far from the defect's middle and whose principal values match within about 5% of the largest, by symmetry or by chance. Its values are their mean, and its place, neighbours and axis are those of one of them. Only the defect's own atoms, those with the most spin and the most strongly coupled are given, and none that lies nearly as close to the defect's image in the next cell. The values are for one frozen structure, whose spin can be gathered on fewer atoms than ESR finds. A real centre that hops or tunnels between like distortions shows their average, and one on another of the host's sites may differ.", "approximate_point_group": "Cs", "shells": [{"nucleus": "²⁵Mg", "count": 1, "role": "the defect's own", "place_Å": "0.00 0.00 0.00", "from_the_nearest_atom_with_the_most_spin_Å": 2.15, "neighbours": "4 C at 2.06 to 2.15 Å", "spin_on_each_atom": {"HSE06": 0.098, "DD-PBE0": 0.095, "r²SCAN": 0.093, "PBEsol": 0.083, "PBEsol on the mesh": 0.094}, "spin_in_its_sphere_in_HSE06": {"s": -0.007, "p": 0.035, "d": 0.013}, "isotropic_a_MHz": {"HSE06": 9.5, "DD-PBE0": 7.34, "r²SCAN": 5.1, "PBEsol": 2.65, "PBEsol on the mesh": 2.57}, "axial_b_MHz": {"HSE06": 1.77, "DD-PBE0": 1.63, "r²SCAN": 1.55, "PBEsol": 1.26, "PBEsol on the mesh": 1.11}, "principal_values_in_HSE06_MHz": [13.0, 7.74, 7.72], "axis_of_b_in_HSE06": "0.16 0.09 0.98", "quadrupole_coupling_eQVzz/h_MHz": {"HSE06": -14.6, "DD-PBE0": -13.4, "r²SCAN": -12.8, "PBEsol": -10.3, "PBEsol on the mesh": -9.78}, "η_in_HSE06": 0.23}, {"nucleus": "¹³C", "count": 1, "role": "the one with the most spin in HSE06", "place_Å": "1.75 1.02 -0.72", "neighbours": "3 Si at 1.85 to 1.86 Å and 1 Mg at 2.15 Å", "spin_on_each_atom": {"HSE06": 0.503, "DD-PBE0": 0.46, "r²SCAN": 0.459, "PBEsol": 0.346, "PBEsol on the mesh": 0.377}, "spin_in_its_sphere_in_HSE06": {"s": 0.015, "p": 0.27}, "isotropic_a_MHz": {"HSE06": 21.2, "DD-PBE0": 17.3, "r²SCAN": 34.0, "PBEsol": 11.4, "PBEsol on the mesh": 12.8}, "core's_part_of_a_in_HSE06_MHz": -27.6, "axial_b_MHz": {"HSE06": 23.6, "DD-PBE0": 21.7, "r²SCAN": 22.2, "PBEsol": 15.7, "PBEsol on the mesh": 17.2}, "principal_values_in_HSE06_MHz": [68.5, -2.9, -1.93], "axis_of_b_in_HSE06": "0.83 0.48 -0.28"}, {"nucleus": "¹³C", "count": 2, "place_Å": "0.00 -1.98 -0.72", "from_the_nearest_atom_with_the_most_spin_Å": 3.47, "neighbours": "3 Si at 1.84 to 1.85 Å and 1 Mg at 2.11 Å", "spin_on_each_atom": {"HSE06": 0.378, "DD-PBE0": 0.356, "r²SCAN": 0.347, "PBEsol": 0.295, "PBEsol on the mesh": 0.296}, "spin_in_its_sphere_in_HSE06": {"s": 0.011, "p": 0.209}, "isotropic_a_MHz": {"HSE06": 17.1, "DD-PBE0": 13.7, "r²SCAN": 24.6, "PBEsol": 9.56, "PBEsol on the mesh": 9.7}, "core's_part_of_a_in_HSE06_MHz": -21.5, "axial_b_MHz": {"HSE06": 17.9, "DD-PBE0": 16.7, "r²SCAN": 16.5, "PBEsol": 13.1, "PBEsol on the mesh": 13.4}, "principal_values_in_HSE06_MHz": [52.8, -1.67, 0.1], "axis_of_b_in_HSE06": "-0.06 0.97 0.24"}, {"nucleus": "²⁹Si", "count": 2, "place_Å": "1.56 -2.67 0.00", "from_the_nearest_atom_with_the_most_spin_Å": 3.76, "neighbours": "4 C at 1.85 to 1.90 Å", "spin_on_each_atom": {"HSE06": 0.004, "DD-PBE0": 0.006, "r²SCAN": 0.004, "PBEsol": 0.011, "PBEsol on the mesh": 0.01}, "spin_in_its_sphere_in_HSE06": {"s": -0.003, "p": -0.001, "d": 0.009}, "isotropic_a_MHz": {"HSE06": 13.7, "DD-PBE0": 12.1, "r²SCAN": 12.1, "PBEsol": 8.27, "PBEsol on the mesh": 6.19}, "axial_b_MHz": {"HSE06": -0.96, "DD-PBE0": -0.97, "r²SCAN": -0.95, "PBEsol": -0.89, "PBEsol on the mesh": -0.59}, "principal_values_in_HSE06_MHz": [15.0, 14.4, 11.8], "axis_of_b_in_HSE06": "-0.63 0.77 -0.15"}, {"nucleus": "²⁹Si", "count": 2, "place_Å": "3.12 -0.01 0.01", "from_the_nearest_atom_with_the_most_spin_Å": 1.85, "neighbours": "4 C at 1.85 to 1.89 Å", "spin_on_each_atom": {"HSE06": 0.003, "DD-PBE0": 0.005, "r²SCAN": 0.001, "PBEsol": 0.008, "PBEsol on the mesh": 0.008}, "spin_in_its_sphere_in_HSE06": {"s": -0.003, "p": -0.005, "d": 0.009}, "isotropic_a_MHz": {"HSE06": 14.0, "DD-PBE0": 12.4, "r²SCAN": 12.9, "PBEsol": 8.28, "PBEsol on the mesh": 7.97}, "axial_b_MHz": {"HSE06": -0.4, "DD-PBE0": -0.41, "r²SCAN": -0.39, "PBEsol": -0.34, "PBEsol on the mesh": -0.37}, "principal_values_in_HSE06_MHz": [14.7, 14.1, 13.2], "axis_of_b_in_HSE06": "0.85 -0.45 0.26"}, {"nucleus": "²⁹Si", "count": 1, "place_Å": "1.57 0.91 -2.57", "from_the_nearest_atom_with_the_most_spin_Å": 1.86, "neighbours": "4 C at 1.86 to 1.90 Å", "spin_on_each_atom": {"HSE06": 0.003, "DD-PBE0": 0.004, "r²SCAN": 0.001, "PBEsol": 0.008, "PBEsol on the mesh": 0.009}, "spin_in_its_sphere_in_HSE06": {"s": -0.003, "p": -0.008, "d": 0.01}, "isotropic_a_MHz": {"HSE06": 14.4, "DD-PBE0": 12.7, "r²SCAN": 13.4, "PBEsol": 8.64, "PBEsol on the mesh": 9.15}, "axial_b_MHz": {"HSE06": 0.12, "DD-PBE0": 0.09, "r²SCAN": 0.12, "PBEsol": 0.01, "PBEsol on the mesh": 0.05}, "principal_values_in_HSE06_MHz": [14.6, 14.3, 14.2], "axis_of_b_in_HSE06": "0.86 0.50 -0.08"}, {"nucleus": "¹³C", "count": 2, "place_Å": "4.64 0.90 -0.63", "from_the_nearest_atom_with_the_most_spin_Å": 2.89, "neighbours": "4 Si at 1.88 to 1.90 Å", "spin_on_each_atom": {"HSE06": 0.057, "DD-PBE0": 0.059, "r²SCAN": 0.06, "PBEsol": 0.057, "PBEsol on the mesh": 0.056}, "spin_in_its_sphere_in_HSE06": {"s": 0.003, "p": 0.034}, "isotropic_a_MHz": {"HSE06": 7.22, "DD-PBE0": 6.34, "r²SCAN": 8.44, "PBEsol": 4.81, "PBEsol on the mesh": 5.21}, "core's_part_of_a_in_HSE06_MHz": -3.41, "axial_b_MHz": {"HSE06": 3.2, "DD-PBE0": 3.28, "r²SCAN": 3.38, "PBEsol": 3.05, "PBEsol on the mesh": 2.97}, "principal_values_in_HSE06_MHz": [13.6, 4.07, 3.97], "axis_of_b_in_HSE06": "0.97 0.21 -0.09"}, {"nucleus": "¹³C", "count": 2, "place_Å": "1.55 -4.45 -0.64", "from_the_nearest_atom_with_the_most_spin_Å": 5.47, "neighbours": "4 Si at 1.88 to 1.90 Å", "spin_on_each_atom": {"HSE06": 0.079, "DD-PBE0": 0.081, "r²SCAN": 0.083, "PBEsol": 0.082, "PBEsol on the mesh": 0.066}, "spin_in_its_sphere_in_HSE06": {"s": 0.003, "p": 0.05}, "isotropic_a_MHz": {"HSE06": 4.39, "DD-PBE0": 3.83, "r²SCAN": 7.56, "PBEsol": 3.2, "PBEsol on the mesh": 4.74}, "core's_part_of_a_in_HSE06_MHz": -5.23, "axial_b_MHz": {"HSE06": 4.53, "DD-PBE0": 4.55, "r²SCAN": 4.67, "PBEsol": 4.28, "PBEsol on the mesh": 3.44}, "principal_values_in_HSE06_MHz": [13.4, -0.28, 0.01], "axis_of_b_in_HSE06": "-0.39 0.92 0.04"}], "zero_field_splitting": {"about": "It's for H = D(Sz² − S(S+1)/3) + E(Sx² − Sy²), and has only the electrons' magnetic dipole interaction, in one spin-polarised determinant. That leaves out spin–orbit coupling, which matters beside heavier atoms, or where two spins share one atom or a diatomic. It isn't corrected for spin contamination, which can change it by tens of per cent. A D or an E under about 150 MHz can be wholly the supercell's, and where E is near D/3, D's sign means little. Unless symmetry makes it zero, a small E beside a large D is rough, and is given only as a bound. It missed its check against 8 measured centres in diamond, SiC and h-BN: HSE06's median error in D's size was 42%, with 6 too large, and PBEsol's was 23%.", "D_MHz": {"HSE06": 1639, "DD-PBE0": 1521, "r²SCAN": 1575, "PBEsol": 1280}, "axis_in_HSE06": "0.05 0.03 1.00"}, "agreement_between_methods": {"about": "Each is against HSE06. The overlap is 1 − Σ|s − s′|/Σ(|s| + |s′|) over all atoms, and is 1 where their spins are the same. The counts and the mean are over the shells above that have a principal value of 5 MHz or more in HSE06, and the mean is of the changes' sizes, in the principal value whose axis lies nearest to that of HSE06's largest.", "DD-PBE0": {"overlap_of_the_atoms'_spins": 0.96, "shells_with_the_same_sign_of_a": "8 of 8", "same_strongest_shell": true, "mean_change_in_the_largest_principal_value_percent": 11}, "r²SCAN": {"overlap_of_the_atoms'_spins": 0.94, "shells_with_the_same_sign_of_a": "8 of 8", "same_strongest_shell": true, "mean_change_in_the_largest_principal_value_percent": 15}, "PBEsol": {"overlap_of_the_atoms'_spins": 0.83, "shells_with_the_same_sign_of_a": "8 of 8", "same_strongest_shell": true, "mean_change_in_the_largest_principal_value_percent": 35}}, "host_crystal": {"space_group": "P6_3mc", "primitive_cell_Å": ["3.0779 0.0000 0.0000", "-1.5390 2.6655 0.0000", "0.0000 0.0000 10.0772"], "supercell_matrix": [[0, 4, 0], [2, -1, -1], [-5, -2, 0]], "nearest_image_Å": 12.3}, "run_times": ["a rough start in PBEsol or PBEsol+U, an HSE06 relaxation, and the couplings in HSE06 and then in the three other methods, and in PBEsol on a mesh, in VASP (160 atoms): 3,971 s on 16 vCPUs (AMD EPYC)."]}